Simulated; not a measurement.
{"reaction": "[Sr(H₂O)₉]²⁺ + C₅H₇O₂⁻ ⇌ [Sr(C₅H₇O₂)(H₂O)₆]⁺ + 3 H₂O", "what": "Binding of C₅H₇O₂⁻, to give Sr(II) with 1 × acetylacetonate, at a net charge of +1", "ligand": {"name": "acetylacetonate", "as_a_neutral_molecule": "C₅H₈O₂", "SMILES_without_its_movable_protons,_and_with_its_donors_numbered": "CC(=[O:1])[CH-:3]C(C)=[O:2]"}, "about": "An equilibrium in water at 25 °C and infinite dilution, of the sort that decides what wet etches, cleans and polishes dissolve and keep in solution. A complex here has one central atom, and is given in its lowest form found, with whatever number of bound waters that has. Ions and ligands are crossed to fill series, so many of these species would really precipitate, polymerise or react further, or form too slowly to be seen, and none of that is considered.", "series": ["Binding of C₅H₇O₂⁻, to give M(II) with 1 × acetylacetonate, at a net charge of +1", "Binding of L, with a charge of −1, to give Sr(II) with 1 × L, at a net charge of +1", "Binding of C₅H₇O₂⁻, to give Sr(II) with n × acetylacetonate, at a net charge of +2 − n"], "method": {"solvent": "There are two models of the water, both inside a continuum. The fuller one gives each solute 12 explicit outer waters, beyond any that are bound to its centre. The other has no outer waters. The continuum has no hydrogen bonds, and hydrates small or highly charged ions too weakly, so without outer waters a reaction that neutralises charge is often too favourable by many powers of ten.", "structures": "The learned potential OrbMol-v2, with a cheap continuum and corrections from DFT, searched the number of bound waters, the donors, the protons' places, the shape and the conformation. The lowest forms were then relaxed in B3LYP-D4 by PySCF, in C-PCM water with SMD's radii, with def2-SVP on H to F, def2-TZVP on heavier atoms (less the main groups' f functions), and diffuse functions on N, chalcogens and halogens. They were ranked by their free energy in ωB97M-V, the main method, less 8 kJ/mol for each bound water, which is our estimate of its gain from outer waters. The lowest was given outer waters, as were any close second and any likely form with one or two more bound waters, which may last only among outer ones. The lowest of those was then taken, by that method and the potential's vibrations, or by DFT's own where those were in doubt. It's used in every method. The model with no outer waters uses the form from which that cluster was begun, which needn't be its own lowest. Except under its clusters, a species is described below as it is with no outer waters.", "outer_waters": "The learned potential searched about 250 arrangements of the outer waters on that form, and B3LYP-D4 relaxed the whole of the likeliest cluster in which the solute keeps its protons and ligands. Its vibrations are from one-sided differences of DFT's forces, less the potential's estimate of their anharmonic error. A solute X has the chemical potential of X(H₂O)₁₂, less that of (H₂O)₁₂ at a twelfth of the liquid's concentration. One minimum so stands for the liquid's many arrangements. Bound waters may come off as it relaxes, which leaves more than 12 outer ones, and those further ones are subtracted at water's own chemical potential. The solute's conformation isn't searched again among the waters, so it may keep an inner hydrogen bond that they would really open. A free ligand, or an ion with only water's ligands, usually has the mean of two or three independent searches. Any CCSD(T) value with outer waters is ωB97M-V's, plus what CCSD(T) changes in the reaction without them, in which each proton is for this counted as H₃O⁺ less H₂O. There is none if a species has another form among the waters.", "free_energies": "All methods share the terms for nuclear motion: a rigid rotor with B3LYP-D4's unscaled harmonic vibrations, from differences of its forces, with Grimme's free-rotor entropy for modes under about 100 cm⁻¹. Small imaginary wavenumbers, which waters' nearly free turns often give, count as real. The terms include the spin's multiplicity and the symmetry number, which for a complex and its clusters is that of its donors on the nearest ideal polyhedron, halved if it's chiral and its ligand isn't. A linear complex has the whole molecule's, if that is larger. Other forms, conformers and orbital degeneracy aren't counted. Solutes are at 1 mol/L, and water is the pure liquid.", "energies": "Final energies are single points by PySCF, in the def2-TZVPD basis with density fitting, in SMD's continuum of water at 25 °C, with SMD18's radii for Br and I and at least 2 Å for each metal. Elements past Kr have def2's scalar-relativistic core potentials, and there is no other relativity, no spin–orbit coupling and no counterpoise correction. The second continuum is C-PCM, with 1.2 times the van der Waals radii (1.32 Å for H, and at least 2.4 Å for metals) and no surface tensions. The values in a vacuum are on the same structures. There most ions with two or more negative charges don't bind their last electrons, which only the basis holds in.", "water": "With outer waters, a water molecule's chemical potential is the step from (H₂O)₁₂ to (H₂O)₁₃, by the means of about 16 searches of each. Without them, it's that of one molecule in the continuum, at 55.34 mol/L.", "properties": "Charges, spins and Wiberg's bond orders are of ωB97M-V's orbitals in SMD, in intrinsic atomic orbitals that are built on the free atoms' Hartree–Fock orbitals. The frontier levels are that calculation's too, where the lowest empty one is often a diffuse state, and the dipole is about the centre of mass.", "tests": "Of 464 species that were searched again with twice the starts, 13 came out over 14 kJ/mol lower with outer waters, which is 2.5 powers of ten in a constant, and 13 as much higher. The largest fall was 25 kJ/mol. Of 925 searches of outer waters on ions that had several, 1 ended over 25 kJ/mol above their middle one, or the lower of two. Such a stray is left out, but wouldn't be noticed in a complex with a ligand, which nearly always has only one. In 189 reactions with no outer waters, ωB97M-V/def2-QZVPPD was 2.9 kJ/mol from the main method on average (4.2% of their free energies' mean size). In 189 reactions with no outer waters, ωB97M-V by Psi4 was 0.9 kJ/mol from the main method on average (1.3% of their free energies' mean size).", "runs": "The runs below include those on rival forms, whose warnings needn't apply to the forms that are used."}, "results": [{"model": "with 12 outer waters", "equation": "[Sr(H₂O)₉]²⁺ + C₅H₇O₂⁻ ⇌ [Sr(C₅H₇O₂)(H₂O)₆]⁺ + 3 H₂O", "known_error": "Against 553 binding constants that were measured, or follow from measured constants, ωB97M-V's values with 12 outer waters were 2.5 powers of ten off on average (50% of their mean size), with a mean error of +1.8. The other methods' average misses were: PBE0-D3(BJ) 3.3, r²SCAN-D4 2.9, CCSD(T) 2.5 (on 131). Between like-charged cases that differ only in the ion or the ligand, the 2741 changes were off by 67% of their measured mean size, and 92% of the 1754 of a power of ten or more had the right sign. Within one oxidation state, the 2708 changes were off by 67% of their measured mean size, and 92% of the 1736 of a power of ten or more had the right sign. The check of ωB97M-V, whose marks were 2 powers of ten, 50% and 85%, was missed. For the 172 with a ligand that we class, like this one, as binding by two donors, the mean error was +2.3, with a standard deviation of 1.8. For the 137 with this case's charges, the mean error was +1.3, with a standard deviation of 2.0. For the 11 with this ion, the mean error was +0.3, with a standard deviation of 3.9. For the 27 with this ligand, the mean error was +2.8, with a standard deviation of 1.5.", "scatter": "Independent searches of one solute's outer waters scatter by about 6 kJ/mol, which here is a standard deviation of about 1.4 in the value.", "log₁₀ K of binding": {"ωB97M-V": 4.0, "PBE0-D3(BJ)": 6.6, "r²SCAN-D4": 4.6}, "agreement": "The 3 methods agree in sign, and span 2.6, or 65% of ωB97M-V's value. They share the structures and the model of the water, whose errors aren't in that spread."}, {"model": "with no outer waters", "equation": "[Sr(H₂O)₉]²⁺ + C₅H₇O₂⁻ ⇌ [Sr(C₅H₇O₂)(H₂O)₆]⁺ + 3 H₂O", "known_error": "Against 553 binding constants that were measured, or follow from measured constants, ωB97M-V's values with no outer waters were 9.3 powers of ten off on average (185% of their mean size), with a mean error of +9.3. The other methods' average misses were: PBE0-D3(BJ) 10.0, r²SCAN-D4 10.1, LC-ωPBE-D3(BJ) 10.4, CCSD(T) 9.1 (on 188). Between like-charged cases that differ only in the ion or the ligand, the 2741 changes were off by 121% of their measured mean size, and 93% of the 1754 of a power of ten or more had the right sign. Within one oxidation state, the 2708 changes were off by 120% of their measured mean size, and 93% of the 1736 of a power of ten or more had the right sign. The check of ωB97M-V, whose marks were 2 powers of ten, 50% and 85%, was missed. For the 172 with a ligand that we class, like this one, as binding by two donors, the mean error was +9.8, with a standard deviation of 4.6. For the 137 with this case's charges, the mean error was +7.7, with a standard deviation of 4.2. For the 11 with this ion, the mean error was +4.6, with a standard deviation of 4.9. For the 27 with this ligand, the mean error was +10.1, with a standard deviation of 3.0.", "log₁₀ K of binding": {"ωB97M-V": 7.9, "PBE0-D3(BJ)": 8.4, "r²SCAN-D4": 7.3, "LC-ωPBE-D3(BJ)": 8.9}, "agreement": "The 4 methods agree in sign, and span 1.6, or 20% of ωB97M-V's value. They share the structures and the model of the water, whose errors aren't in that spread.", "in_another_continuum": {"ωB97M-V in C-PCM": 10.1}}], "free_energy's_parts_kJ_per_mol": {"ωB97M-V energy in a vacuum": -682.0, "ωB97M-V SMD solvation": 663.2, "B3LYP-D4 nuclear motion, with spin and symmetry": -26.1, "total with no outer waters": -44.9, "ωB97M-V change to the model with outer waters": 22.1, "total with 12 outer waters": -22.8}, "species": [{"species": "[Sr(H₂O)₉]²⁺", "spin": "singlet", "coordination_number": 9, "shape": "tricapped trigonal prismatic", "bonds_to_the_centre": [{"donor": "H₂O", "B3LYP-D4_lengths_Å": [2.649, 2.651, 2.651, 2.652, 2.655, 2.657, 2.689, 2.695, 2.705], "ωB97M-V_bond_orders": [0.05, 0.05, 0.05, 0.05, 0.05, 0.05, 0.04, 0.04, 0.04]}], "ωB97M-V_charges_e": {"Sr": 1.78, "H₂O, on average": 0.02}, "most_positive_proton": {"on": "O", "ωB97M-V_charge_e": 0.421, "B3LYP-D4_bond_length_Å": 0.969}, "ωB97M-V_levels_eV": {"highest filled": -11.911, "lowest empty": 0.243}, "ωB97M-V_dipole_D": 2.16, "ωB97M-V_SMD_solvation_energy_kJ_per_mol": -810.6, "B3LYP-D4_zero_point_energy_kJ_per_mol": 547.8, "B3LYP-D4_symmetric_stretch_of_the_bonds_to_the_centre_cm⁻¹": 219, "symmetry_number": 6, "searched": {"relaxations by the learned potential": 264, "constitutions ranked by DFT": 10, "forms that DFT began to relax": 6}, "other_forms": [{"form": "[Sr(H₂O)₈]²⁺", "spin": "singlet", "shape": "square antiprismatic", "donors": {"H₂O": 8}, "free_energy_above_it_with_no_outer_waters_kJ_per_mol": {"ωB97M-V": 1.1, "PBE0-D3(BJ)": -2.7, "r²SCAN-D4": 2.9, "LC-ωPBE-D3(BJ)": -4.3}}, {"form": "[Sr(H₂O)₇]²⁺", "spin": "singlet", "shape": "capped trigonal prismatic", "donors": {"H₂O": 7}, "free_energy_above_it_with_no_outer_waters_kJ_per_mol": {"ωB97M-V": 0.8, "PBE0-D3(BJ)": -6.0, "r²SCAN-D4": 3.9, "LC-ωPBE-D3(BJ)": -8.9}}], "forms_compared_with_outer_waters": {"about": "Each is from its own search, and as DFT left it. Their free energies are by ωB97M-V and the learned potential's vibrations, and are unsure by about 10 kJ/mol. ", "forms": [{"form": "[Sr(H₂O)₉]²⁺", "spin": "singlet", "shape": "capped square antiprismatic", "donors": {"H₂O": 9}, "free_energy_kJ_per_mol": 0}, {"form": "[Sr(H₂O)₇]²⁺", "spin": "singlet", "shape": "capped trigonal prismatic", "donors": {"H₂O": 7}, "free_energy_kJ_per_mol": 7}]}, "its_clusters_with_outer_waters": [{"hydrogen_bonds_given_to_the_outer_waters": 16, "hydrogen_bonds_taken_from_them": 8, "ωB97M-V_charge_on_them_e": 0.35, "B3LYP-D4_bonds_to_the_centre_Å": {"H₂O": [2.667, 2.672, 2.692, 2.709, 2.725, 2.726, 2.738, 2.742, 2.793]}, "ωB97M-V_chemical_potential_less_that_with_no_outer_waters_kJ_per_mol": 20.3}, {"hydrogen_bonds_given_to_the_outer_waters": 15, "hydrogen_bonds_taken_from_them": 6, "ωB97M-V_charge_on_them_e": 0.44, "B3LYP-D4_bonds_to_the_centre_Å": {"H₂O": [2.648, 2.669, 2.695, 2.701, 2.701, 2.717, 2.749, 2.789, 2.792]}, "ωB97M-V_chemical_potential_less_that_with_no_outer_waters_kJ_per_mol": 24.8}]}, {"species": "C₅H₇O₂⁻", "spin": "singlet", "ωB97M-V_most_negative_donor's_charge_e": -0.73, "ωB97M-V_levels_eV": {"highest filled": -7.917, "lowest empty": 1.159}, "ωB97M-V_dipole_D": 3.38, "ωB97M-V_SMD_solvation_energy_kJ_per_mol": -252.1, "B3LYP-D4_zero_point_energy_kJ_per_mol": 285.4, "symmetry_number": 1, "searched": {"relaxations by the learned potential": 176, "constitutions ranked by DFT": 1, "forms that DFT began to relax": 3}, "its_clusters_with_outer_waters": [{"hydrogen_bonds_given_to_the_outer_waters": 0, "hydrogen_bonds_taken_from_them": 6, "ωB97M-V_charge_on_them_e": -0.41, "ωB97M-V_chemical_potential_less_that_with_no_outer_waters_kJ_per_mol": -14.3}, {"hydrogen_bonds_given_to_the_outer_waters": 0, "hydrogen_bonds_taken_from_them": 5, "ωB97M-V_charge_on_them_e": -0.37, "ωB97M-V_chemical_potential_less_that_with_no_outer_waters_kJ_per_mol": -11.1}, {"hydrogen_bonds_given_to_the_outer_waters": 0, "hydrogen_bonds_taken_from_them": 5, "ωB97M-V_charge_on_them_e": -0.37, "ωB97M-V_chemical_potential_less_that_with_no_outer_waters_kJ_per_mol": -7.1}]}, {"species": "[Sr(C₅H₇O₂)(H₂O)₆]⁺", "spin": "singlet", "coordination_number": 8, "shape": "dodecahedral", "bonds_to_the_centre": [{"donor": "carbonyl O of C₅H₇O₂", "B3LYP-D4_lengths_Å": [2.484, 2.533], "ωB97M-V_bond_orders": [0.07, 0.05]}, {"donor": "H₂O", "B3LYP-D4_lengths_Å": [2.613, 2.623, 2.63, 2.63, 2.656, 2.733], "ωB97M-V_bond_orders": [0.05, 0.05, 0.05, 0.05, 0.04, 0.04]}], "ωB97M-V_charges_e": {"Sr": 1.78, "C₅H₇O₂": -0.88, "H₂O, on average": 0.02}, "most_positive_proton": {"on": "O", "ωB97M-V_charge_e": 0.425, "B3LYP-D4_bond_length_Å": 0.969}, "ωB97M-V_levels_eV": {"highest filled": -8.457, "lowest empty": 0.349}, "ωB97M-V_dipole_D": 13.54, "ωB97M-V_SMD_solvation_energy_kJ_per_mol": -307.1, "B3LYP-D4_zero_point_energy_kJ_per_mol": 654.6, "symmetry_number": 1, "searched": {"relaxations by the learned potential": 660, "constitutions ranked by DFT": 84, "forms that DFT began to relax": 10}, "other_forms": [{"form": "[Sr(C₅H₇O₂)(H₂O)₇]⁺", "spin": "singlet", "shape": "tricapped trigonal prismatic", "donors": {"carbonyl O of C₅H₇O₂": 2, "H₂O": 7}, "free_energy_above_it_with_no_outer_waters_kJ_per_mol": {"ωB97M-V": 10.2, "PBE0-D3(BJ)": 12.1, "r²SCAN-D4": 7.9, "LC-ωPBE-D3(BJ)": 15.1}}, {"form": "[Sr(C₅H₇O₂)(H₂O)₅]⁺", "spin": "singlet", "shape": "pentagonal bipyramidal", "donors": {"carbonyl O of C₅H₇O₂": 2, "H₂O": 5}, "free_energy_above_it_with_no_outer_waters_kJ_per_mol": {"ωB97M-V": 5.8, "PBE0-D3(BJ)": 3.1, "r²SCAN-D4": 7.8, "LC-ωPBE-D3(BJ)": 1.1}}], "B3LYP-D4_harmonic_wavenumbers_cm⁻¹": "55i 44i 15 27 34 38 48 54 70 72 73 80 83 89 92 95 99 107 111 116 131 133 138 147 159 165 168 177 184 203 206 212 219 224 225 236 260 282 328 343 349 354 365 382 415 531 576 627 657 675 796 943 947 1023 1024 1031 1036 1218 1270 1354 1357 1395 1426 1427 1429 1456 1541 1568 1570 1574 1576 1578 1581 1613 3028 3028 3102 3102 3146 3146 3204 3556 3768 3769 3771 3772 3773 3823 3845 3847 3850 3852 3854", "B3LYP-D4_atoms_Å": "Sr 0.000 0.000 0.000; C -0.662 4.844 -0.019; C -0.883 3.416 -0.467; O -0.270 2.511 0.186; C -1.741 3.176 -1.563; C -2.069 1.914 -2.114; C -3.022 1.871 -3.290; O -1.626 0.797 -1.700; H -1.218 5.573 -0.622; H 0.414 5.077 -0.070; H -0.963 4.943 1.038; H -2.201 4.049 -2.027; H -3.897 1.254 -3.024; H -3.364 2.866 -3.603; H -2.525 1.374 -4.140; O 0.430 -1.701 -1.995; O 1.988 0.984 -1.413; O -1.569 0.298 2.080; O 1.681 -1.729 1.005; O 1.551 1.368 1.788; O -1.646 -2.040 0.213; H 0.145 -1.431 -2.882; H 1.312 -2.081 -2.126; H 2.709 0.432 -1.752; H 2.418 1.801 -1.115; H -1.488 1.068 2.663; H -1.861 -0.425 2.657; H 1.687 -2.693 0.907; H 2.366 -1.534 1.662; H 1.390 1.293 2.740; H 1.034 2.149 1.497; H -2.113 -2.339 1.008; H -1.501 -2.841 -0.313", "forms_compared_with_outer_waters": {"about": "Each is from its own search, and as DFT left it. Their free energies are by ωB97M-V and the learned potential's vibrations, and are unsure by about 10 kJ/mol. ", "forms": [{"form": "[Sr(C₅H₇O₂)(H₂O)₆]⁺", "spin": "singlet", "shape": "dodecahedral", "donors": {"carbonyl O of C₅H₇O₂": 2, "H₂O": 6}, "free_energy_kJ_per_mol": 0}, {"form": "[Sr(C₅H₇O₂)(H₂O)₇]⁺", "spin": "singlet", "shape": "capped square antiprismatic", "donors": {"carbonyl O of C₅H₇O₂": 2, "H₂O": 7}, "free_energy_kJ_per_mol": 1}]}, "its_clusters_with_outer_waters": [{"hydrogen_bonds_given_to_the_outer_waters": 10, "hydrogen_bonds_taken_from_them": 5, "ωB97M-V_charge_on_them_e": 0.26, "B3LYP-D4_bonds_to_the_centre_Å": {"carbonyl O of C₅H₇O₂": [2.514, 2.559], "H₂O": [2.602, 2.654, 2.665, 2.67, 2.703, 2.809]}, "ωB97M-V_chemical_potential_less_that_with_no_outer_waters_kJ_per_mol": 6.8}], "the_first_cluster's_B3LYP-D4_atoms_Å": "Sr 0.000 0.000 0.000; C -0.256 4.841 -0.355; C -0.669 3.421 -0.671; O -0.352 2.529 0.175; C -1.382 3.168 -1.867; C -1.892 1.918 -2.275; C -2.724 1.849 -3.534; O -1.716 0.820 -1.644; H -0.574 5.560 -1.121; H 0.841 4.880 -0.252; H -0.682 5.133 0.619; H -1.599 4.023 -2.506; H -3.747 1.529 -3.274; H -2.775 2.810 -4.063; H -2.308 1.081 -4.206; O 0.465 -1.753 -1.938; O 2.007 0.934 -1.368; O -1.642 0.202 2.090; O 1.606 -1.626 1.381; O 1.449 1.564 1.828; O -1.269 -2.348 0.428; H -0.313 -2.103 -2.442; H 1.182 -1.557 -2.576; H 2.418 0.304 -2.001; H 2.744 1.278 -0.821; H -1.693 1.074 2.549; H -1.190 -0.392 2.736; H 1.608 -2.486 0.904; H 2.556 -1.363 1.414; H 1.262 1.488 2.791; H 0.848 2.256 1.469; H -2.191 -2.185 0.719; H -0.862 -2.857 1.144; O -1.488 2.538 3.552; H -0.720 2.153 4.034; H -2.175 2.654 4.225; O 4.155 -2.595 -1.105; H 3.365 -3.130 -0.872; H 4.278 -2.003 -0.329; O -3.558 -1.137 -1.762; H -2.913 -0.382 -1.780; H -3.723 -1.275 -0.808; O -3.726 -1.244 1.094; H -3.118 -0.615 1.557; H -4.344 -1.569 1.764; O -1.798 -2.721 -3.110; H -2.495 -2.247 -2.585; H -1.903 -3.658 -2.888; O 1.665 -3.693 -0.442; H 1.250 -4.568 -0.464; H 1.137 -3.113 -1.048; O 3.824 1.675 0.633; H 3.011 1.762 1.199; H 4.376 2.451 0.812; O 0.717 1.139 4.456; H 0.508 0.178 4.336; H 1.301 1.203 5.226; O 2.939 -1.078 -3.000; H 3.479 -1.638 -2.380; H 3.442 -1.012 -3.826; O 0.039 -1.347 3.641; H -0.220 -2.191 4.079; H 0.662 -1.578 2.912; O -0.783 -3.655 4.907; H -0.083 -4.316 5.029; H -1.470 -4.119 4.405; O 4.274 -0.942 1.147; H 4.920 -1.098 1.853; H 4.265 0.036 0.993"}], "run_times": ["a search by a learned potential (OrbMol-v2, with a cheap continuum), with single points by B3LYP-D4 in C-PCM water in PySCF, 3 runs (3 to 28 atoms): 18 to 213 s each on 8 vCPUs (AMD EPYC, Intel Xeon).", "relaxation of the likeliest forms by B3LYP-D4 in C-PCM water, in PySCF, 2 runs (28 to 30 atoms): 372 to 1,068 s each on 8 vCPUs (AMD EPYC).", "a search by a learned potential (OrbMol-v2, with a cheap continuum), with single points and forces by B3LYP-D4 in C-PCM water in PySCF (28 atoms): 364 s on 8 vCPUs (AMD EPYC).", "relaxation of the likeliest forms by B3LYP-D4 in C-PCM water, in PySCF, 2 runs (3 to 14 atoms): 17 to 129 s each on 4 vCPUs (AMD EPYC).", "vibrations by B3LYP-D4 in C-PCM water, in PySCF, 2 runs (3 to 14 atoms): 5 to 218 s each on 4 vCPUs (AMD EPYC).", "def2-TZVPD single points in PySCF, in four functionals in SMD water, and in ωB97M-V also in C-PCM and a vacuum, 8 runs (3 to 28 atoms): 11 to 917 s each on 4 vCPUs (AMD EPYC, Intel Xeon).", "vibrations by B3LYP-D4 in C-PCM water, in PySCF, 6 runs (22 to 33 atoms): 413 to 1,477 s each on 16 vCPUs (AMD EPYC, Intel Xeon).", "a search of outer waters by a learned potential (OrbMol-v2, with a cheap continuum), 9 runs (50 to 72 atoms): 949 to 1,968 s each on 32 vCPUs (AMD EPYC).", "relaxation with outer waters by B3LYP-D4 in C-PCM water, in PySCF, 7 runs (50 to 64 atoms): 524 to 979 s each on 16 vCPUs (AMD EPYC, Intel Xeon).", "def2-TZVPD single points in PySCF, in three functionals in SMD water, 4 runs (64 to 72 atoms): 872 to 1,829 s each on 32 vCPUs (AMD EPYC, Intel Xeon).", "def2-TZVPD single points in PySCF, in three functionals in SMD water, 5 runs (50 to 58 atoms): 1,025 to 1,220 s each on 16 vCPUs (AMD EPYC).", "vibrations with outer waters by B3LYP-D4 in C-PCM water, in PySCF, 16 runs (50 to 69 atoms): 952 to 7,557 s each on 32 vCPUs (AMD EPYC, Intel Xeon).", "a search by a learned potential (OrbMol-v2, with a cheap continuum), with single points by B3LYP-D4 in C-PCM water in PySCF (39 atoms): 886 s on 16 vCPUs (AMD EPYC).", "relaxation of the likeliest forms by B3LYP-D4 in C-PCM water, in PySCF, 2 runs (39 atoms): 608 to 2,631 s each on 16 vCPUs (Intel Xeon).", "a search by a learned potential (OrbMol-v2, with a cheap continuum), with single points and forces by B3LYP-D4 in C-PCM water in PySCF, 2 runs (36 to 39 atoms): 907 to 1,428 s each on 16 vCPUs (AMD EPYC).", "def2-TZVPD single points in PySCF, in four functionals in SMD water, and in ωB97M-V also in C-PCM and a vacuum, 5 runs (30 to 39 atoms): 780 to 1,857 s each on 8 vCPUs (AMD EPYC).", "vibrations by B3LYP-D4 in C-PCM water, in PySCF (36 atoms): 1,463 s on 32 vCPUs (Intel Xeon).", "relaxation with outer waters by B3LYP-D4 in C-PCM water, in PySCF, 2 runs (69 to 72 atoms): 1,038 to 1,528 s each on 32 vCPUs (AMD EPYC, Intel Xeon)."]}